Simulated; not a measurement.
{"formula": "AuIn3Ga3Ge2", "space_group": "P-62m", "property": "plasma frequency and Fermi velocity", "method": {"name": "r²SCAN", "program": "The DFT code and BoltzTraP2 26.3.1", "known_error": "In our tests on 28 metals, its plasma frequencies missed the measured ones by 13% in the median and were mostly too high, most of all in the magnets Fe and FeSn, at 1.7 and 2.6 times the measured."}, "notes": ["BoltzTraP2 interpolated the bands from 1540 irreducible k-points. The sums over the Fermi surface are at 300 K, without spin–orbit coupling. The plasma frequency is Drude's, unscreened. All electrons are taken to have one mean free path λ, which isn't calculated. Correlations that make electrons heavier are left out."], "structure": {"cell": {"a": 7.168, "c": 4.209}, "sites": [["Au", "1a", 0, 0, 0], ["In", "3f", 0.4011, 0, 0], ["Ga", "3g", 0.749, 0, 0.5], ["Ge", "2d", "1/3", "2/3", 0.5]], "relaxed_in": "r²SCAN", "starting_structure": "a calculated one from the Alexandria database"}, "values": {"plasma_frequency_eV": 6.13, "rms_fermi_velocity_1e5_m_per_s": 9.27, "resistivity_times_mean_free_path_1e-16_ohm_m2": 13.1, "lowest_plasma_frequency_eV": 5.9, "highest_plasma_frequency_eV": 6.57, "resistivity_times_mean_free_path_along_best_axis_1e-16_ohm_m2": 11.7, "resistivity_times_mean_free_path_along_worst_axis_1e-16_ohm_m2": 14.0}, "ground_state": {"method": "r²SCAN", "program": "dft", "energy_above_hull_meV_per_atom": 141, "magnetic_order": "none"}, "notes_on_the_results": {"notes": ["The plasma frequency is 5.90 eV in the ab plane and 6.57 along c, with a root mean square of 6.13. On their own k-mesh, these sums have 0.35 states per eV and atom at the Fermi level.", "The resistivity times λ is 14.0 × 10⁻¹⁶ Ω m² in the ab plane and 11.7 along c, with a harmonic mean of 13.1."]}, "run_times": {"this_property": ["r²SCAN single point with band energies (9 atoms, 360 k-points, bands at 48 k-points): 24 s on 4 vCPUs (AMD EPYC).", "r²SCAN single point with band energies, 8 runs (9 atoms, 360 k-points): from 11 s (bands at 108 k-points) to 69 s (bands at 1,540 k-points) on 16 vCPUs (AMD EPYC), summing to 3.5 min.", "BoltzTraP2, band interpolation and Boltzmann transport, 5 runs (9 atoms): from 15 s (7 bands, 48 irreducible k-points) to 47 s (8 bands, 1,540 irreducible k-points) on 4 vCPUs (AMD EPYC), summing to 2.2 min.", "Together these used 67 vCPU-minutes."]}}